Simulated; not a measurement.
{"formula": "MnAu6Sn", "space_group": "P4/mmm", "property": "altermagnetism and spin splitting", "method": {"name": "r²SCAN", "program": "dft", "known_error": "Its classing of a given order agreed with a second analysis for all 137 antiferromagnets in our tests, so it is as sure as the calculated order and structure."}, "notes": ["In the calculated order, spins are opposed in half of the Mn–Mn pairs at 4.13 Å and in all at 5.84 Å. The real crystal's pattern can be another.", "The values leave out spin–orbit coupling.", "The remaining notes are on the crystal's structure and ground state.", "r²SCAN can give a metal moments that are too large, or that the real one lacks, and can choose the wrong order."], "values": {"is_altermagnet": false, "largest_spin_moment_within_a_sphere_μB": 4.37}, "structure": {"cell": {"a": 4.128, "c": 8.482}, "sites": [["Mn", "1a", 0, 0, 0], ["Au", "1c", 0.5, 0.5, 0], ["Au", "1d", 0.5, 0.5, 0.5], ["Au", "4i", 0, 0.5, 0.2349], ["Sn", "1b", 0, 0, 0.5]], "relaxed_in": "r²SCAN", "starting_structure": "a calculated one from the Alexandria database"}, "ground_state": {"method": "r²SCAN", "program": "dft", "energy_above_hull_meV_per_atom": 77, "magnetic_order": "antiferromagnetic"}, "notes_on_the_results": {"notes": ["It isn't an altermagnet, since a translation takes one spin's atoms to the other's, which makes the two spins' bands the same at every k-point. None of the orders that were searched is one."]}}